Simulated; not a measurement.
{"series": "CH3C(CH2)NCCHN* → CH3C(CH)NCCHN* + H*, on the clean faces of conductors", "what_changes": "the face", "about": "These values are gathered from the members' own records, and the series may have further members that aren't given here. A pair of members is compared in the methods that have both. The methods disagree on it if two put it in opposite orders, each by more than any stated margin, and it's otherwise too close to tell if one is within that margin. Signs are counted likewise. A percentage is null where the mean size is within the margin. Agreement between methods doesn't show that they're right.", "quantities": [{"quantity": "the reaction's energy, in eV", "methods_and_checks": ["Plane-wave PAW DFT. rev-vdW-DF2 made the structures and vibrations, from starts that learned potentials proposed, and r²SCAN+rVV10, optB88-vdW and RPBE are single points on those structures. optB88-vdW is close kin to rev-vdW-DF2, so their agreement shows little, and RPBE has no dispersion, so it binds large fragments too weakly. A star marks what is adsorbed. Each fragment is alone in its cell on a clean face, where a film that grows is crowded and rough. Energies are electronic, with no zero-point energy unless they say so. Against 9 binding energies of H, O and small molecules on Ru, Rh and Ir, derived from measurements, the mean absolute error was 0.33 eV (29% of the mean size) in rev-vdW-DF2, 0.49 (43%) in r²SCAN+rVV10, 0.33 (29%) in optB88-vdW and 0.29 (25%) in RPBE. In rev-vdW-DF2, all of them were too strong. RPBE's error is mostly that of NH₃ and two alkanes, which it binds too weakly or not at all. In rev-vdW-DF2, 7 differences between them of over 0.2 eV (0.61 on average) were 25% off, and 100% had the right sign. So rev-vdW-DF2 missed our pass mark (0.2 eV and 25%, with differences under 50% off and 85% right in sign). Trends between faces are barely tested. No measured case had a halogen, a precursor or a large ligand, or was on Mo or a compound."], "members": [{"member": "CoAl(110)", "note": "CH3C(CH)NCCHN* has a moment, but r²SCAN+rVV10 would make the whole slab a magnet. So that method ran without spin, and its energy includes rev-vdW-DF2's change with spin, of -0.01 eV.", "rev-vdW-DF2": -0.33, "r²SCAN+rVV10": -0.44, "optB88-vdW": -0.32, "RPBE": -0.43}, {"member": "CoSi(100)", "rev-vdW-DF2": 0.54, "r²SCAN+rVV10": 0.6, "optB88-vdW": 0.51, "RPBE": 0.44}, {"member": "CoSi₂(110)", "rev-vdW-DF2": -0.07, "r²SCAN+rVV10": -0.11, "optB88-vdW": -0.07, "RPBE": -0.04}], "agreement": {"margin": 0.05, "all methods but RPBE": {"on_each_member's_sign": {"agree": 3, "disagree": 0}, "on_each_pair's_order": {"agree": 3, "disagree": 0}}, "all methods": {"on_each_member's_sign": {"agree": 2, "disagree": 0, "too_close_to_tell": 1}, "on_each_pair's_order": {"agree": 3, "disagree": 0}}, "r²SCAN+rVV10 against rev-vdW-DF2": {"on_each_member's_sign": {"agree": 3, "disagree": 0}, "on_each_pair's_order": {"agree": 3, "disagree": 0}, "mean_difference": -0.03, "mean_absolute_difference_as_percent_of_the_mean_size": 22.3, "mean_absolute_difference_in_changes_between_members_as_percent_of_their_mean_size": 19.5}, "optB88-vdW against rev-vdW-DF2": {"on_each_member's_sign": {"agree": 3, "disagree": 0}, "on_each_pair's_order": {"agree": 3, "disagree": 0}, "mean_difference": -0.00667, "mean_absolute_difference_as_percent_of_the_mean_size": 4.3, "mean_absolute_difference_in_changes_between_members_as_percent_of_their_mean_size": 4.6}, "RPBE against rev-vdW-DF2": {"on_each_member's_sign": {"agree": 2, "disagree": 0, "too_close_to_tell": 1}, "on_each_pair's_order": {"agree": 3, "disagree": 0}, "mean_difference": -0.0567, "mean_absolute_difference_as_percent_of_the_mean_size": 24.5, "mean_absolute_difference_in_changes_between_members_as_percent_of_their_mean_size": 14.9}}}, {"quantity": "the barrier, as the rise from the reactants to the highest of them, the top and the products, in eV", "methods_and_checks": ["Plane-wave PAW DFT. rev-vdW-DF2 made the structures and vibrations, from starts that learned potentials proposed, and r²SCAN+rVV10, optB88-vdW and RPBE are single points on those structures. optB88-vdW is close kin to rev-vdW-DF2, so their agreement shows little, and RPBE has no dispersion, so it binds large fragments too weakly. A star marks what is adsorbed. Each fragment is alone in its cell on a clean face, where a film that grows is crowded and rough. Energies are electronic, with no zero-point energy unless they say so. Against 15 barriers of small molecules on Ru, Rh, Ir and NiAl, derived from measurements (three are those of functionals that match molecular beams, one of them RPBE), the mean absolute error was 0.41 eV (46% of the mean size) in rev-vdW-DF2, 0.50 (55%) in r²SCAN+rVV10, 0.35 (39%) in optB88-vdW and 0.16 (18%) in RPBE. On average rev-vdW-DF2 put the 7 from the gas 0.56 eV (77%) too low, the 5 splittings on the surface 0.29 eV (31%) too low and the 3 recombinations 0.28 eV (22%) too high. In rev-vdW-DF2, 29 differences between them of over 0.2 eV (0.87 on average) were 58% off, and 86% had the right sign. So rev-vdW-DF2 missed our pass mark (0.2 eV and 25%, with differences under 50% off and 85% right in sign). RPBE met it. Trends between faces are barely tested. No measured case had a halogen, a precursor or a large ligand, or was on Mo or a silicide."], "members": [{"member": "CoAl(110)", "note": "CH3C(CH)NCCHN* has a moment, but r²SCAN+rVV10 would make the whole slab a magnet. So that method ran without spin, and its energy includes rev-vdW-DF2's change with spin, of -0.01 eV.", "rev-vdW-DF2": 0.25, "r²SCAN+rVV10": 0.24, "optB88-vdW": 0.28, "RPBE": 0.27}, {"member": "CoSi(100)", "rev-vdW-DF2": 0.75, "r²SCAN+rVV10": 0.78, "optB88-vdW": 0.77, "RPBE": 0.64}, {"member": "CoSi₂(110)", "rev-vdW-DF2": 0.33, "r²SCAN+rVV10": 0.33, "optB88-vdW": 0.36, "RPBE": 0.36}], "agreement": {"margin": 0.05, "all methods but RPBE": {"on_each_member's_sign": {"agree": 3, "disagree": 0}, "on_each_pair's_order": {"agree": 3, "disagree": 0}}, "all methods": {"on_each_member's_sign": {"agree": 3, "disagree": 0}, "on_each_pair's_order": {"agree": 3, "disagree": 0}}, "r²SCAN+rVV10 against rev-vdW-DF2": {"on_each_member's_sign": {"agree": 3, "disagree": 0}, "on_each_pair's_order": {"agree": 3, "disagree": 0}, "mean_difference": 0.00667, "mean_absolute_difference_as_percent_of_the_mean_size": 3.0, "mean_absolute_difference_in_changes_between_members_as_percent_of_their_mean_size": 8.0}, "optB88-vdW against rev-vdW-DF2": {"on_each_member's_sign": {"agree": 3, "disagree": 0}, "on_each_pair's_order": {"agree": 3, "disagree": 0}, "mean_difference": 0.0267, "mean_absolute_difference_as_percent_of_the_mean_size": 6.0, "mean_absolute_difference_in_changes_between_members_as_percent_of_their_mean_size": 2.0}, "RPBE against rev-vdW-DF2": {"on_each_member's_sign": {"agree": 3, "disagree": 0}, "on_each_pair's_order": {"agree": 3, "disagree": 0}, "mean_difference": -0.02, "mean_absolute_difference_as_percent_of_the_mean_size": 12.0, "mean_absolute_difference_in_changes_between_members_as_percent_of_their_mean_size": 28.0}}}]}